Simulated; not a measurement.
{"formula": "HgCd2S3", "space_group": "Cmc2_1", "property": "point defect", "of": {"defect": "Hg vacancy"}, "method": {"name": "HSE06 supercell at one k-point, with the atoms held where r²SCAN+rVV10 left them after a search in PBEsol, and corrected for its size", "program": "VASP 6.6.1, with our DFT code for the band gap and the permittivities, and pydefect 0.10.1 for the correction", "known_error": "This sort of defect wasn't checked systematically, but donors' levels deeper than 0.1 eV were 0.3 eV from measured ones on average, and anion vacancies' 0.5 eV; it binds localised holes less deeply than our study in r²SCAN, by up to 2 eV in the widest gaps."}, "notes": ["Charges from +4 to −2 were calculated, in a supercell of 48 atoms whose images lie 9.9 Å apart. There, at one mean-value k-point, away from Γ, VASP relaxed 48 defect structures with PBEsol, and then, with r²SCAN+rVV10, the best at each charge that the defect held. A relaxation stops, often at its first step in the second functional, once it is predicted to gain under 4 meV more in the first or 8 meV in the second, and that gain is counted. One that runs out of steps may have up to 50 meV left. The size correction (after Kumagai and Oba) uses a static permittivity of 11.0 to 12.2 by axis.", "Only the nearest neighbours are listed, so longer bonds may be left out.", "The remaining notes are on the crystal's structure and ground state.", "Without spin–orbit coupling, a narrow gap in r²SCAN+rVV10 of a compound of Sb, Te, Hg or Tl can be too wide as well as too narrow."], "caution": "Some of these results are doubtful; see the notes after them.", "structure": {"cell": {"a": 12.447, "b": 7.189, "c": 6.767}, "sites": [["Hg", "4a", 0, 0.1678, 0], ["Cd", "8b", 0.1669, 0.3331, 0.4997], ["S", "4a", 0, 0.1683, 0.6216], ["S", "8b", 0.1679, 0.3351, 0.125]], "relaxed_in": "r²SCAN+rVV10", "starting_structure": "a calculated one from the Alexandria database"}, "values": {"host_band_gap_eV": 1.61, "stable_charges": null, "transition_levels": [{"charges": "+4/+2", "above_valence_band_eV": 0.15, "below_conduction_band_eV": 1.46}, {"charges": "+2/0", "above_valence_band_eV": 0.71, "below_conduction_band_eV": 0.9}, {"charges": "0/-2", "above_valence_band_eV": null, "below_conduction_band_eV": null}]}, "ground_state": {"method": "r²SCAN+rVV10", "program": "our DFT code", "energy_above_hull_meV_per_atom": 17, "magnetic_order": "none"}, "notes_on_the_results": {"notes": ["VASP then ran HSE06 on seven of the defect's structures and on the perfect cell, with the atoms held. Those are the states that were stable in r²SCAN or might become so, and the hybrid hasn't tested any other charge. The valence-band top is the perfect cell's highest level, moved by r²SCAN's step from its k-point to the true top, and the gap of 1.6 eV is HSE06's by our DFT code. These values leave out spin–orbit coupling, which narrows the ground state's gap by 0.02 eV.", "A hybrid can put a charge's structures and spins in another order than r²SCAN+rVV10 does, and tends to favour bonds between anions. So any other one that r²SCAN+rVV10 had relaxed was to be repeated too, if by r²SCAN+rVV10's differences of energy it would come within 0.2 eV of being stable in HSE06, within 0.5 eV at a charge that HSE06 hadn't yet run, or within 0.8 eV where it has more such bonds than r²SCAN+rVV10's choice. That added three runs, at a charge of +2, +1 and 0, but none of them changes the stable states. One further state at a charge of +3 was left out, since r²SCAN+rVV10 holds its carriers only loosely. It may be stable all the same.", "The level (+4/+2) lies 0.15 eV above the valence-band top and 1.46 eV below the conduction-band bottom. It takes more than one electron at once, but a charge between may be stable, so a negative U isn't shown. (+2/0) lies 0.71 eV above the valence-band top and 0.90 eV below the conduction-band bottom. It takes more than one electron at once (negative U), and there the charge +1 lies 0.37 eV higher.", "At a charge of −2, its 4 nearest S (at first 2.56 Å away) move about 0.25 Å inwards. At a charge of 0, one S atom nearby moves 1.1 Å towards the site, and then has 1 S at 2.10 Å, while one other S atom moves 1.0 Å towards the site. At a charge of +2, one S atom nearby moves 2.5 Å, into the empty site, and then has 2 S at 2.09 Å. At a charge of +4, one S atom nearby moves 2.3 Å, into the empty site, and then has 2 S at 1.98 to 2.12 Å, while one other S atom moves 2.1 Å towards the site, and 4 atoms have between them formed 3 S–S bonds of 1.98 to 2.12 Å.", "At a charge of 0 or above, the vacancy's holes can bond the anions around it in many ways. So further starting structures brought those anions together, or moved one towards the empty site. The most promising new structures, if any, were also relaxed in r²SCAN+rVV10, and count where it finds them clearly lower. A still lower one isn't ruled out. That near the valence-band top, and at so high a charge, (+4/+2) may not lie in the gap at all, given the error of the correction for the cell's size.", "The study in r²SCAN has these doubts, which the hybrid hasn't tested. With the Fermi level at the valence-band top, Cd on Hg's site and a distant vacancy of Cd together cost 0.7 eV less, so there this vacancy may turn into such a pair.", "Separate calculations, on this crystal or similar ones, suggest that, at a charge of +4, +2, +1 or 0, the vacancy may have a lower structure than this search found. So the values that this is estimated to change most aren't given, and others may be off by some tenths of an eV. The other values and notes are for the structures that were found, which may persist behind a barrier that wasn't calculated."]}, "run_times": {"this_property": ["Our DFT code, r²SCAN single point, 2 runs (12 atoms): 9 s (36 k-points) and 24 s (128 k-points) on 4 vCPUs (AMD EPYC).", "Our DFT code, r²SCAN single point with band energies, 2 runs (12 atoms, 36 k-points): 11 s (bands at 4 k-points) and 29 s (bands at 55 k-points) on 4 vCPUs (AMD EPYC).", "Our DFT code, HSE06 single point (12 atoms, 64 k-points): 2.5 min on 16 vCPUs (Intel Xeon).", "Our DFT code, r²SCAN single point with band energies (12 atoms, 64 k-points, bands at 4 k-points): 25 s on 4 vCPUs (Intel Xeon).", "Our DFT code, r²SCAN DFPT Γ-point phonons, permittivity and Born charges with their ground state (12 atoms, 96 k-points, 336-point k-mesh for the density and further k-points of its own for the field's response): 4.8 min on 16 vCPUs (Intel Xeon).", "pydefect, finite-size charge corrections, 61 runs: 2 to 3 s each on 4 vCPUs, summing to 2.3 min.", "Its runs, timed or not, include those on the perfect crystal, and the semilocal search for the defect's structures."]}}